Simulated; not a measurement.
{"formula": "BaHfS3", "space_group": "R-3", "property": "relaxed structure and formation energy", "method": {"name": "r²SCAN+rVV10", "program": "dft"}, "notes": ["A learned potential took the relaxation's first steps, and DFT finished it. No distortion of lower symmetry was looked for, except any that an order of spins or orbitals brings, so the crystal may be unstable against one.", "The values with spin–orbit coupling rest on a further run, with no atom moved. All the others leave it out.", "The hull is built from a list of measured and predicted phases of these elements, in the same method. Most of those were relaxed by a learned potential and then loosely by DFT, which in a few left the potential's cell as it was.", "In our tests the cohesive energies of 22 transition metals missed by 0.4 eV per atom on average, and a compound carries its elements' errors in proportion.", "The formation energy is relative to bcc Ba, hcp Hf and orthorhombic S₈.", "The gap in r²SCAN+rVV10 is typically 20 to 30% too narrow, by our tests."], "values": {"formation_energy_eV_per_atom": -2.076, "energy_above_hull_meV_per_atom": 88, "cohesive_energy_eV_per_atom": 5.7, "band_gap_eV": 2.87, "gap_is_direct": false, "least_direct_gap_eV": 2.92, "density_g_per_cm3": 5.19, "volume_Å3_per_atom": 26.37, "magnetic_order": "none", "formation_energy_with_spin_orbit_eV_per_atom": -2.074, "band_gap_with_spin_orbit_eV": 2.84, "least_direct_gap_with_spin_orbit_eV": 2.9, "dimensions_of_bonding": 3, "is_polar": false, "nearest_neighbours_Å": {"Hf–S": 2.53, "Ba–S": 3.08}, "neighbours": {"Ba": "6 S (3 at 3.08 and 3 at 3.22 Å) [3 more S at 4.00 Å]", "Hf": "6 S (3 at 2.53 and 3 at 2.56 Å)", "S": "2 Hf at 2.53 and 2.56 Å (101° apart) and 2 Ba at 3.08 and 3.22 Å"}, "shortest_distances_of_other_pairs_Å": {"Hf–Hf": 3.94}, "lowest_mixture_of_other_formulas": [{"formula": "Ba5Hf4S13", "space_group": "I4/mmm", "share_of_atoms": 0.88, "formation_energy_eV_per_atom": -2.181, "structure_is_from": "the Materials Project"}, {"formula": "HfS2", "space_group": "P-3m1", "share_of_atoms": 0.12, "formation_energy_eV_per_atom": -1.806, "structure_is_from": "the Materials Project"}], "energy_above_that_mixture_meV_per_atom": 60}, "structure": {"cell": {"a": 6.825, "c": 19.613}, "sites": [["Ba", "6c", 0, 0, 0.1261], ["Hf", "6c", 0, 0, 0.3369], ["S", "18f", 0.0057, 0.4322, 0.9215]], "relaxed_in": "r²SCAN+rVV10", "before_relaxation": {"source": "a calculated one from the Alexandria database", "space_group": "R-3", "cell": {"a": 6.877, "c": 19.988}, "sites": [["Ba", "6c", 0, 0, 0.1279], ["Hf", "6c", 0, 0, 0.3371], ["S", "18f", 0.0066, 0.4298, 0.9232]]}}, "notes_on_the_results": {"notes": ["Through its 6 S, Ba shares a face with 1 Hf, edges with 3 Ba, and corners with 9 Hf. Through its 6 S, Hf shares a face with 1 Ba, edges with 3 Hf, and corners with 9 Ba.", "The crystal lies 88 meV per atom above another structure of this formula, one from the Materials Project in space group Pnma. That structure has a formation energy of −2.164 eV per atom and 24.4 Å³ per atom, and is listed with 20 atoms in its primitive cell. On its own mesh of k-points, that structure's gap is 1.5 eV in r²SCAN+rVV10. The Materials Project or the COD lists a sample in that space group.", "No moments survive from a start with parallel spins.", "The band gap is indirect, from Γ to a point near k = (0.19, 0.04, 0.05). At their nearest, the two edges' k-points lie 0.23 Å⁻¹ apart. The least direct gap lies at a point near k = (0.16, 0.06, 0). Here k is in the reciprocal axes of the conventional cell."], "on_the_method": {"known_error": "On compounds with a large volume per atom in our tests, it missed measured formation enthalpies by 0.06 eV per atom and volumes by 1.7% on average. Its competing phases and elements may have used any of our builds. Put on one zero, their energies agreed within 0.13 meV per atom in nine of ten, but about one magnetic run in fifty ended in another state."}}, "run_times": {"relaxation_and_ground_state": ["The learned potential PET-MAD, first guess at the structure, which DFT may not use (10 atoms): 13 s on 4 vCPUs (AMD EPYC).", "r²SCAN+rVV10 single point, 3 runs (10 atoms): from 10 s (25 k-points) to 28 s (196 k-points) on 4 vCPUs (Intel Xeon), summing to 53 s.", "r²SCAN+rVV10 relaxation (10 atoms, 50 k-points, 5 steps): 9 s on 16 vCPUs (Intel Xeon).", "r²SCAN+rVV10 single point with band energies, 3 runs (10 atoms, 50 k-points): from 17 s (bands at 15 k-points) to 23 s (bands at 30 k-points) on 4 vCPUs (Intel Xeon), summing to 62 s.", "r²SCAN+rVV10 single point with band energies (10 atoms, 50 k-points, bands at 49 k-points): 7 s on 16 vCPUs (Intel Xeon).", "r²SCAN+rVV10+SOC single point with band energies (10 atoms, 25 k-points, bands at 12 k-points): 12 s on 16 vCPUs (Intel Xeon).", "Together these used 16 vCPU-minutes."]}}